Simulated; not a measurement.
{"formula": "ZnRhF5", "space_group": "C2/c", "property": "point defect", "of": {"defect": "Zn on Rh's site"}, "method": {"name": "HSE06 supercell at one k-point, with the atoms held where r²SCAN left them after a search in PBEsol, and corrected for its size", "program": "VASP 6.6.1, with our DFT code for the band gap and the permittivities, and pydefect 0.10.1 for the correction", "known_error": "This sort of defect wasn't checked systematically, but donors' levels deeper than 0.1 eV were 0.3 eV from measured ones on average, and anion vacancies' 0.5 eV; it binds localised holes less deeply than our study in r²SCAN, by up to 2 eV in the widest gaps."}, "notes": ["Charges from +1 to −1 were calculated, in a supercell of 70 atoms whose images lie 9.7 Å apart. There, at one mean-value k-point, away from Γ, VASP relaxed eight defect structures with PBEsol, and then, with r²SCAN, the best at each charge that the defect held. A relaxation stops, often at its first step in the second functional, once it is predicted to gain under 4 meV more in the first or 8 meV in the second, and that gain is counted. One that runs out of steps may have up to 50 meV left. The size correction (after Kumagai and Oba) uses a static permittivity of 5.1 to 12.5 by axis.", "Only the nearest neighbours are listed, so longer bonds may be left out.", "In such a compound of Rh, HSE06's gap may be too wide as well as too narrow, and the levels' depths err with it.", "The remaining notes are on the crystal's structure and ground state.", "In our tests on compounds of Rh, Ir, Pd, Pt or Au with oxygen or a halogen, the gap in r²SCAN was typically 30 to 50% narrower than HSE06's, which may itself be too wide."], "caution": "The crystal's structure or ground state is in some doubt; see the notes after the results.", "values": {"host_band_gap_eV": 3.23, "stable_charges": [0, -1], "further_charges_may_be_stable": true, "transition_levels": [{"charges": "0/-1", "above_valence_band_eV": 0.63, "below_conduction_band_eV": 2.6}]}, "structure": {"cell": {"a": 8.333, "b": 6.293, "c": 7.351, "beta": 114.21}, "sites": [["Zn", "4e", 0, 0.4811, 0.25], ["Rh", "4a", 0, 0, 0], ["F", "4e", 0, 0.1179, 0.25], ["F", "8f", -0.035, 0.3059, 0.5337], ["F", "8f", 0.2482, 0.5662, 0.8546]], "relaxed_in": "r²SCAN", "starting_structure": "a calculated one from the Alexandria database"}, "ground_state": {"method": "r²SCAN", "program": "our DFT code", "energy_above_hull_meV_per_atom": 71, "magnetic_order": "none"}, "notes_on_the_results": {"notes": ["VASP then ran HSE06 on two of the defect's structures and on the perfect cell, with the atoms held. Those are the states that were stable in r²SCAN or might become so, and the hybrid hasn't tested any other charge. The valence-band top is the perfect cell's highest level, moved by r²SCAN's step from its k-point to the true top, and the gap of 3.2 eV is HSE06's by our DFT code.", "As the Fermi level rises through the gap, the defect's charge goes from 0 to −1. (0/−1) lies 0.63 eV above the valence-band top and 2.60 eV below the conduction-band bottom. No positive state was found to be stable in the gap (but no starting structure put a second hole into the first one's distortion).", "Counting from the valence-band top, the study from r²SCAN's energies, in the same gap, has (0/−1) at 1.11 eV. That study's energy at a charge of 0 isn't plain r²SCAN's, whose self-interaction tends to spread a carrier. The trapped hole's energy is taken from its orbital, as calculated in the same structure without that carrier.", "At a charge of −1, it has 6 F at 1.95 to 2.05 Å, where Rh had 6 F at 1.98 Å. At a charge of 0, with one unpaired electron and 76% of the atoms' spin on one Rh, it has 6 F at 1.94 to 2.12 Å, where Rh had 6 F at 1.98 Å.", "With self-interaction taken out, the study in r²SCAN traps a hole 1.11 eV from the valence-band top, at a charge of 0. Methods can differ by half an eV or more on such a carrier, even on one structure.", "The remaining notes are on the crystal's structure and ground state.", "The crystal's relaxation moved far from the starting structure."]}, "run_times": {"this_property": ["Our DFT code, r²SCAN single point (14 atoms, 63 k-points): 5 s on 4 vCPUs (AMD EPYC).", "Our DFT code, HSE06 single point with band energies (14 atoms, 98 k-points, bands at 2 k-points): 72 s on 16 vCPUs (Intel Xeon).", "Our DFT code, r²SCAN single point with band energies (14 atoms, 128 k-points, bands at 4 k-points): 7 s on 4 vCPUs (AMD EPYC).", "Our DFT code, r²SCAN DFPT Γ-point phonons, permittivity and Born charges with their ground state (14 atoms, 147 k-points, further k-points of its own for the field's response): 86 s on 16 vCPUs (Intel Xeon).", "pydefect, finite-size charge corrections, 15 runs: 2 to 4 s each on 4 vCPUs, summing to 39 s.", "Its runs, timed or not, include those on the perfect crystal, and the semilocal search for the defect's structures."]}}